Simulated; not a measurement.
{"formula": "MgZrAu6", "space_group": "C2/m", "property": "optical response and colour of a metal", "method": {"name": "r²SCAN", "program": "dft", "known_error": "In our tests on 21 metals, its reflectance near 633 nm missed the measured one by 4 percentage points in the median, but by 19 to 28 in copper, TiN and AuAl₂, and in an earlier test by 38 in VN."}, "notes": ["The spectrum is that of independent particles, without local fields or spin–orbit coupling. The free electrons' damping isn't calculated, but taken as 0.1 eV. The transitions between bands are smeared by 0.1 eV, and their lifetimes, which would smooth peaks and dips, are left out.", "A reflectance is a flat surface's at normal incidence, and the colour is that of its mirror reflection in daylight. They and ε are means over polarisations. The film is free-standing and has that mean ε, and the sunlight is AM1.5G. The sphere is far smaller than the wavelength, and a value for a range is a mean over photon energy.", "r²SCAN puts the filled d bands of Au too high, so any transitions from them begin too low, in a true metal by some tenths of an eV.", "The lowest plasmon is taken as the first energy at which ε₁ rises through zero with an ε₂ under 2, or under 5 if that zero is sharp."], "structure": {"cell": {"a": 9.161, "b": 4.191, "c": 8.342, "beta": 117.13}, "sites": [["Mg", "2a", 0, 0, 0], ["Zr", "2c", 0, 0, 0.5], ["Au", "4i", 0.2499, 0, 0.3745], ["Au", "4i", 0.2504, 0, 0.8762], ["Au", "4i", 0.4988, 0, 0.2485]], "relaxed_in": "r²SCAN", "starting_structure": "a calculated one from the Alexandria database"}, "values": {"unscreened_plasma_energy_of_free_electrons_eV": 4.25, "least_unscreened_plasma_energy_over_polarisations_eV": 3.59, "polarisation_of_plasmon_and_onset": "in the direction in which the crystal conducts best", "lowest_plasmon_eV": null, "interband_onset_eV": null, "reflectance_percent": {"450 nm": 54, "550 nm": 57, "633 nm": 59, "650 nm": 60}, "permittivity_at_633_nm": {"ε1": -4.0, "ε2": 21}, "interband_ε2": {"0.5 eV": 52, "0.75 eV": 43, "1 eV": 42, "1.25 eV": 46, "1.5 eV": 32, "2 eV": 21, "3 eV": 15, "5 eV": 7.1}, "plasmonic_quality_−ε1/ε2_at_633_nm": 0.19, "colour_CIELAB": {"L*": 81, "a*": -1, "b*": 3, "C*": 3}, "sunlight_absorbed_by_an_opaque_piece_percent": 38, "daylight_through_a_10_nm_film_percent": 21, "width_of_hyperbolic_range_eV": 0.0, "absorption_of_a_small_sphere_in_water_um2_per_um3": {"400 to 700 nm": 15, "700 to 1350 nm": 3.9}, "mean_interband_ε2_from_800_to_2500_nm": 43}, "ground_state": {"method": "r²SCAN", "program": "dft", "energy_above_hull_meV_per_atom": 32, "magnetic_order": "none"}, "notes_on_the_results": {"notes": ["The free electrons' plasma energy is 4.25 eV (4.9 along b, 4.2 at 12° from a and 3.6 at 39° from c). The plasmon is given for light polarised in the direction in which the crystal conducts best. That polarisation's ε₁ first rises through zero at 10.64 eV, but with an ε₂ of 2.1 that is too damped to count as a plasmon. With such a loss a zero counts only if its width is under a fifth of its energy, and this one's width is 6.53 eV. That polarisation has no plasmon up to 23 eV.", "For light polarised in the direction in which the crystal conducts best, the ε₂ of the transitions between bands is already over 1 at 0.3 eV, the lowest energy that is looked at, so no onset is given.", "At 633 nm, by axis, ε is −7.4 + 22i at 13° from c, −7.2 + 19i along b and 2.5 + 23i at 14° from a. Depending on the polarisation, the reflectance runs from 55 to 62%, a contrast of 7 points.", "The absorption of a small sphere of it in water has no strong, clear peak between 0.5 and 5 eV, but rises to 70 μm² per μm³ by 5 eV. The sphere's plasmon needs ε₁ near −3.5 and a small ε₂.", "From 0.47 eV to 2.31 eV, ε₁ is negative for one polarisation and positive for another. But to count as hyperbolic it has to be larger in size than ε₂ in both, and no such range is 0.05 eV wide. Within that stretch it comes nearest at 0.80 eV, where ε is −17 + 46i along b and 17 + 56i nearly perpendicular to the ab plane."]}, "run_times": {"this_property": ["r²SCAN single point with independent-particle optics (8 atoms, 450 k-points, 117 bands, k·p interpolation between the k-points): 2.1 min on 4 vCPUs (AMD EPYC)."]}}